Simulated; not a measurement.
{"formula": "C7H7ClN2S", "space_group": "P-1", "property": "band gap", "method": {"name": "HSE06, without phonons or spin–orbit coupling, but for the values that name the coupling", "program": "dft", "known_error": "In our tests on crystals of molecules or rare-gas atoms, HSE06's gap was 2 to 4.6 eV narrower than our G₀W₀'s and 3.8 narrower than one measured band gap, though 0.3 above one edge of absorption."}, "notes": ["HSE06's band edges were sought on its k-mesh, at points where the ground state's bands lie at or near their edges, and where its own levels pointed to a narrower gap. So a place that symmetry doesn't fix is usually taken from those bands, and is only rough.", "Coordinates of k are in the reciprocal axes of the conventional cell."], "values": {"band_gap_eV": 4.4, "gap_type": "indirect, but nearly direct", "valence_top_at": "near k = (0.36, 0.29, −0.11)", "conduction_bottom_at": "Γ", "least_direct_gap_eV": 4.42, "least_direct_gap_at": "zone-boundary point k = (0.5, 0, −0.5)", "band_gap_with_spin_orbit_eV": 4.4}, "structure": {"cell": {"a": 5.308, "b": 8.54, "c": 9.124, "alpha": 103.26, "beta": 92.92, "gamma": 95.12}, "sites": [["C", "2i", 0.0741, 0.2874, 0.0245], ["C", "2i", 0.0902, 0.9419, 0.2374], ["C", "2i", 0.1336, 0.1582, 0.7685], ["C", "2i", 0.1539, 0.8077, 0.9799], ["C", "2i", 0.2188, 0.2729, 0.9011], ["C", "2i", 0.2324, 0.9234, 0.112], ["C", "2i", 0.3736, 0.2634, 0.5836], ["H", "2i", 0.1542, 0.0321, 0.3397], ["H", "2i", 0.1128, 0.4089, 0.6795], ["H", "2i", 0.2635, 0.7922, 0.8814], ["H", "2i", 0.3302, 0.4998, 0.5815], ["H", "2i", 0.3384, 0.028, 0.5993], ["H", "2i", 0.3969, 0.3476, 0.9074], ["H", "2i", 0.4083, 1.0005, 0.1185], ["N", "2i", 0.2679, 0.401, 0.6194], ["N", "2i", 0.2833, 0.1406, 0.643], ["S", "2i", 0.3853, 0.7586, 0.5331], ["Cl", "2i", 0.1927, 0.4242, 0.1911]], "relaxed_in": "r²SCAN+rVV10", "starting_structure": "a measured one from the Crystallography Open Database"}, "ground_state": {"method": "r²SCAN+rVV10", "program": "dft", "energy_above_hull_meV_per_atom": 237, "band_gap_eV": 3.57, "magnetic_order": "none"}, "notes_on_the_results": {"notes": ["Spin–orbit coupling doesn't change the gap in r²SCAN on this structure, and so is taken not to change HSE06's."]}, "run_times": {"this_property": ["HSE06 single point with band energies (36 atoms, 18 k-points, bands at 8 k-points): 17 s on 16 vCPUs (AMD EPYC).", "r²SCAN single point, 2 runs (36 atoms): 6 s (30 k-points) and 10 s (112 k-points) on 16 vCPUs (AMD EPYC).", "r²SCAN single point with band energies, 2 runs (36 atoms, 30 k-points): 8 s (bands at 45 k-points) and 10 s (bands at 114 k-points) on 16 vCPUs (AMD EPYC).", "r²SCAN+SOC single point with band energies (36 atoms, 30 k-points, with a search for the band edges over many further k-points): 17 s on 16 vCPUs (AMD EPYC).", "Together these used 18 vCPU-minutes.", "Of these, the runs added for a study of the band edges with spin–orbit coupling (methods run: r²SCAN, r²SCAN+SOC) used 14 vCPU-minutes.", "A calculation may also rest on runs that weren't added for it."]}}